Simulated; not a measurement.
{"material": "monolayer GeSe on VTe₂", "family": "contacts to monolayer semiconductors", "design": {"channel": "GeSe", "contact": "VTe2", "face": null}, "system": "monolayer GeSe on VTe₂", "channel": "GeSe", "contact": "VTe₂", "contact_structure": "1T", "contact_face": "(0001)", "method": "One unstrained sheet on a slab of the contact, relaxed in r²SCAN+rVV10 by our DFT code, with 0.1 eV of Gaussian smearing, from a structure that the learned potential PET-MAD had chosen and relaxed. The free sheet's HSE06 band edges, with spin–orbit shifts from r²SCAN in VASP, are placed by the electrostatic potential at the sheet's innermost atoms. The values are the cells' weighted mean.", "check_against_measurements": {"summary": "Against published spectra of 18 monolayers on clean conductors (such as those of Bruix et al.), hole barriers were 0.20 eV off (root mean square, and 0.64 at worst), and the change from one channel to another 0.13 eV off, while three monolayer transistors' electron barriers (Xing et al. and Liu et al.) were 0.16 to 0.63 eV under the calculated ones. The change from one contact to another is much less sure: in those spectra it was 0.23 eV off, no better than predicting no change (0.20), and in devices, mostly of thicker flakes that were calculated as one sheet, it was 0.34 eV off against 0.42, a gain that rests on one laboratory's series, with only 5 of 14 large calculated changes measured at half their size or more. One more measured contact gave no result, as its relaxation didn't settle. A later comparison, with one spectrum each of MoSSe, WSSe, PtTe₂, phosphorene, arsenene and PbI₂ (such as that of Sakano et al.), was worse: their hole barriers were 0.38 eV off (0.73 for phosphorene), and a change of channel 0.41 eV, against 0.73 for predicting none. Beyond those, only the dichalcogenides of Mo and W, PtSe₂, InSe and GaSe were compared. The other properties, the metallic compounds and most of the other contacts weren't.", "properties": {"electron barrier": {"bar": "missed, with an error of 0.23 eV in a change of contact in spectra, against 0.20 for predicting no change, though it met the bar in devices and, over all the spectra, for a change of channel", "least_change_taken_as_resolved": "0.45 eV"}, "hole barrier": {"bar": "missed, with an error of 0.23 eV in a change of contact in spectra, against 0.20 for predicting no change, though it met the bar in devices and, over all the spectra, for a change of channel", "least_change_taken_as_resolved": "0.45 eV"}}, "failed": {"a barrier's change between two contacts, against spectra": "an error in a change of 0.23 eV, against a bar of 0.40 and 0.20 for predicting no change, though it beat that against devices"}}, "limits": "This is an ideal, clean and static contact to an undoped sheet, unlike a metal that is evaporated straight onto one. The free sheet's edges are moved rigidly, which leaves out the contact's screening of the gap and the mixing of their states. Barriers read from transistors can be far lower. Only pure Fe, Co and Ni have spin, and no charge density wave is looked for, though a contact's free top layer can relax into one. The sheet can shift one thin slab's work function by up to about 0.3 eV.", "definitions": "The electron barrier is the sheet's conduction edge less the Fermi level, and the hole barrier the Fermi level less its valence edge. The spacing is between the two facing planes of atoms. The work of separation parts the two without letting either relax.", "free_sheet": {"structure": "puckered", "lattice_A": [3.768, 4.628], "ionisation_energy_eV": 5.114, "electron_affinity_eV": 3.244}, "values": {"electron_barrier_eV": 1.465, "hole_barrier_eV": 0.405, "work_function_of_slab_underside_eV": 4.761, "vacuum_level_change_on_adding_sheet_eV": 0.015, "rigid_work_of_separation_J_per_m2": 0.34, "spacing_between_outer_planes_A": 3.483}, "cells": [{"contact_thickness": "2 layers", "contact_strains": [0.0179, -0.0399], "area_A2": 87.2, "weight": 1, "values": {"electron_barrier_eV": 1.465, "hole_barrier_eV": 0.405, "work_function_of_slab_underside_eV": 4.761, "vacuum_level_change_on_adding_sheet_eV": 0.015, "rigid_work_of_separation_J_per_m2": 0.34, "spacing_between_outer_planes_A": 3.483}, "largest_force_eV_per_A": 0.014, "structure_from_learned_potential": {"cell_A": [[3.768, 4.628, 0.0], [-11.305, 9.256, 0.0], [0.0, 0.0, 30.662]], "symbols": ["Ge", "Ge", "Se", "Se", "Ge", "Ge", "Se", "Se", "Ge", "Ge", "Se", "Se", "Ge", "Ge", "Se", "Se", "Ge", "Ge", "Se", "Se", "Te", "Te", "Te", "Te", "Te", "Te", "Te", "Te", "V", "V", "V", "V", "V", "V", "V", "V", "Te", "Te", "Te", "Te", "Te", "Te", "Te", "Te", "Te", "Te", "Te", "Te", "Te", "Te", "Te", "Te", "V", "V", "V", "V", "V", "V", "V", "V", "Te", "Te", "Te", "Te", "Te", "Te", "Te", "Te"], "positions_A": [[-7.583, 9.566, 21.069], [-5.698, 11.876, 23.649], [-7.592, 10.161, 23.526], [-5.712, 12.471, 21.178], [-3.862, 4.88, 20.979], [-1.967, 7.193, 23.609], [-3.849, 5.46, 23.439], [-1.976, 7.766, 21.147], [-3.853, 9.504, 20.993], [-1.959, 11.818, 23.662], [-3.847, 10.109, 23.449], [-1.973, 12.407, 21.207], [-0.06, 0.313, 21.04], [1.82, 2.637, 23.645], [-0.062, 0.897, 23.51], [1.843, 3.168, 21.164], [-0.062, 4.88, 20.95], [1.801, 7.236, 23.615], [-0.067, 5.488, 23.411], [1.818, 7.788, 21.14], [0.388, 3.381, 17.515], [-0.066, -0.104, 17.516], [-2.423, 5.693, 17.498], [-2.907, 2.223, 17.501], [-5.23, 8.01, 17.472], [-5.714, 4.544, 17.487], [-8.066, 10.306, 17.507], [-8.525, 6.837, 17.49], [-1.632, 3.776, 15.781], [1.672, 4.937, 15.799], [-4.436, 6.093, 15.762], [-1.157, 7.248, 15.772], [-7.271, 8.407, 15.772], [-3.96, 9.57, 15.752], [1.203, 1.47, 15.806], [-6.797, 11.871, 15.794], [-0.822, 1.862, 14.076], [-8.836, 12.28, 14.082], [-3.647, 4.178, 14.051], [-0.35, 5.332, 14.064], [-6.47, 6.506, 14.04], [-3.172, 7.654, 14.04], [-9.312, 8.817, 14.074], [-6.009, 9.976, 14.054], [0.471, 3.471, 10.449], [0.0, 0.0, 10.449], [-2.355, 5.785, 10.449], [-2.826, 2.314, 10.449], [-5.181, 8.099, 10.449], [-5.652, 4.628, 10.449], [-8.008, 10.413, 10.449], [-8.479, 6.942, 10.449], [-1.57, 3.857, 8.727], [1.727, 5.014, 8.727], [-4.396, 6.17, 8.727], [-1.099, 7.328, 8.727], [-7.223, 8.484, 8.727], [-3.925, 9.641, 8.727], [1.256, 1.543, 8.727], [-6.752, 11.955, 8.727], [-0.785, 1.928, 7.0], [-8.793, 12.341, 7.0], [-3.611, 4.242, 7.0], [-0.314, 5.399, 7.0], [-6.438, 6.556, 7.0], [-3.14, 7.713, 7.0], [-9.264, 8.87, 7.0], [-5.966, 10.027, 7.0]]}, "structure_after_dft": {"cell_A": [[3.768, 4.628, 0.0], [-11.305, 9.256, 0.0], [0.0, 0.0, 30.662]], "symbols": ["Ge", "Ge", "Se", "Se", "Ge", "Ge", "Se", "Se", "Ge", "Ge", "Se", "Se", "Ge", "Ge", "Se", "Se", "Ge", "Ge", "Se", "Se", "Te", "Te", "Te", "Te", "Te", "Te", "Te", "Te", "V", "V", "V", "V", "V", "V", "V", "V", "Te", "Te", "Te", "Te", "Te", "Te", "Te", "Te", "Te", "Te", "Te", "Te", "Te", "Te", "Te", "Te", "V", "V", "V", "V", "V", "V", "V", "V", "Te", "Te", "Te", "Te", "Te", "Te", "Te", "Te"], "positions_A": [[-7.555, 9.556, 20.945], [-5.685, 11.878, 23.49], [-7.587, 10.182, 23.402], [-5.712, 12.503, 21.028], [-3.874, 4.871, 20.862], [-1.974, 7.179, 23.465], [-3.85, 5.43, 23.338], [-1.979, 7.728, 21.0], [-3.87, 9.458, 20.837], [-1.97, 11.776, 23.55], [-3.866, 10.086, 23.299], [-1.98, 12.366, 21.105], [-0.044, 0.37, 20.92], [1.846, 2.672, 23.488], [-0.039, 0.936, 23.4], [1.875, 3.207, 21.004], [-0.052, 4.902, 20.815], [1.812, 7.258, 23.489], [-0.05, 5.505, 23.29], [1.828, 7.807, 21.012], [0.352, 3.344, 17.486], [-0.096, -0.139, 17.459], [-2.433, 5.684, 17.488], [-2.934, 2.202, 17.494], [-5.236, 8.003, 17.443], [-5.724, 4.544, 17.458], [-8.095, 10.288, 17.462], [-8.537, 6.817, 17.466], [-1.676, 3.761, 15.749], [1.608, 4.913, 15.761], [-4.416, 6.095, 15.732], [-1.168, 7.248, 15.743], [-7.277, 8.387, 15.732], [-3.955, 9.567, 15.713], [1.161, 1.444, 15.748], [-6.803, 11.837, 15.741], [-0.86, 1.848, 14.05], [-8.857, 12.268, 14.054], [-3.661, 4.17, 14.019], [-0.381, 5.32, 14.038], [-6.463, 6.499, 14.012], [-3.17, 7.652, 14.008], [-9.322, 8.8, 14.039], [-6.011, 9.957, 14.019], [0.471, 3.471, 10.595], [0.0, 0.0, 10.595], [-2.355, 5.785, 10.595], [-2.826, 2.314, 10.595], [-5.181, 8.099, 10.595], [-5.652, 4.628, 10.595], [-8.008, 10.413, 10.595], [-8.479, 6.942, 10.595], [-1.57, 3.857, 8.884], [1.727, 5.014, 8.884], [-4.396, 6.17, 8.884], [-1.099, 7.328, 8.884], [-7.223, 8.484, 8.884], [-3.925, 9.641, 8.884], [1.256, 1.543, 8.884], [-6.752, 11.955, 8.884], [-0.785, 1.928, 7.15], [-8.793, 12.341, 7.15], [-3.611, 4.242, 7.15], [-0.314, 5.399, 7.15], [-6.438, 6.556, 7.15], [-3.14, 7.713, 7.15], [-9.264, 8.87, 7.15], [-5.966, 10.027, 7.15]]}}], "run_times": ["starting structure from the learned potential PET-MAD (68 atoms): 27 s on 16 vCPUs (AMD EPYC).", "r²SCAN+rVV10 relaxation in our DFT code (68 atoms): 886 s on 16 vCPUs (AMD EPYC).", "r²SCAN+rVV10 single point in our DFT code (68 atoms): 100 s on 60 vCPUs (AMD EPYC).", "r²SCAN+rVV10 single points on the whole and its two parts in our DFT code (68 atoms): 272 s on 16 vCPUs (Intel Xeon)."]}